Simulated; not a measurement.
{"material": "amorphous SiO₂/largely crystalline HfO₂ with an oxide layer of 75% Ba and 25% Ta", "family": "dipole layers between amorphous silica and largely crystalline hafnia", "design": {"dopant": "Ta", "codopant": "Ba", "share": 75}, "added_cations_1e14_per_cm2": {"Ba": 5.44, "Ta": 1.81}, "method": "Learned potentials made this structure. NEP89 quenched the two films, and PET-MAD relaxed them, and then, with every mass set to 25 u, melted the middle of the stack at 5000 K, held it at 3200 K for 4.5 ps, cooled it to 1400 K in 9 ps and then to 100 K, and relaxed it. r²SCAN at 500 eV (PAW, Γ point, dipole correction) then relaxed it for up to 12 steps, towards 0.12 eV/Å. Atoms tagged 0 stayed where the potentials put them, and those tagged 2 moved as one body. The undoped stacks' and crystalline oxides' values were calculated beforehand in the DFT code, with the same PAW files. A threshold shift is the vacuum step of a blank, which is the same stack with a layer of HfO₂, less this stack's.", "check_against_measurements": "This method missed its check: for six elements, differences between mean shifts were 0.32 V off, where 0.25 was allowed and predicting no change gives 0.44. That supports a large change's direction, and not its size. The other quantities are unchecked. No measured shift was compared for Ba.", "limits": "There is no silicon channel, gate metal or fixed charge, and the layer was put at the interface by hand. The potentials have no explicit long-range electrostatics. PET-MAD's energies favour large dipoles more than r²SCAN's do, so it probably exaggerates differences between layers. The slab's free faces can set its gap. The melt's height is fixed by an assumed volume for each oxide, which the added thickness mostly repeats.", "note": "This is one small glass. Its step scatters from glass to glass by 0.6 to 1.2 V, depending on the layer, so only the mean of many is a prediction. A state's shares are as the DFT code divides it among the atoms, and another division would give other shares.", "zero_of_the_shifts": "The blank only adds HfO₂ to HfO₂, which should shift nothing, yet its vacuum step lies 0.26 ± 0.05 V from that of the stack with no layer, for an unknown cause. So the zero of these shifts is unsure by about that much, and those from the blank were mostly more negative than the measured ones.", "threshold_shift_of_all_cells_V": {"mean": -1.09, "standard_error": 0.079, "cells": 127, "mean_from_the_stack_with_no_layer": -0.825}, "r2SCAN": {"vacuum_step_hafnia_less_silica_eV": 1.02, "slab_gap_eV": 2.949, "highest_filled_state_shares": {"O": 0.95, "Si": 0.0, "Hf": 0.04, "Ba": 0.01, "Ta": 0.0}, "lowest_empty_state_shares": {"O": 0.69, "Si": 0.27, "Hf": 0.0, "Ba": 0.04, "Ta": 0.0}, "threshold_shift_V": -2.875, "largest_force_left_eV_per_angstrom": 0.094, "dopants": {"Ba": {"effective_coordination_number": 5.55, "oxygen_bond_angstrom": 2.706, "share_of_its_oxygens_on_Si": 0.39, "share_of_its_oxygens_on_Hf": 0.64}, "Ta": {"effective_coordination_number": 5.14, "oxygen_bond_angstrom": 1.943, "share_of_its_oxygens_on_Si": 0.36, "share_of_its_oxygens_on_Hf": 0.64}}, "Si_O_Si_bridges": 43, "oxygens_on_one_Si": 10, "O_O_bonds": 0}, "structure_from_the_learned_potentials": {"cell_angstrom": [10.5, 10.5, 30.0], "elements": "O O O O O O O O O O Si O O Si O Si O Si Si Si O O Si O Si Si O O O O O O O O O Si Si Si Si O O O O Si Si Si Si O O O O O O Si O Si Si Si O Si Si O O O Si O O O O O O O Hf O O Hf O O O Hf Hf O Hf O Hf Hf Hf Hf O Hf O O Hf O O O Hf Hf Hf O O O O O O O O O O O O Hf Hf O Hf Hf O O O Hf O O Hf O O O O O Hf O O O O O O Hf O O Hf O O O O Hf O O Ba O O O Ta Ba Ba O O Ba O Ba Ta O O O Ba", "tags": "0000001010011001100101110011100000010111111100110101001010111010101111111112112222111122112121221122222111122212112212111111212121221221221122221111111111111111111", "positions_angstrom": [[5.554, 1.892, 6.371], [6.562, 4.452, 5.863], [10.26, 9.547, 7.808], [0.335, 1.472, 8.927], [4.855, 10.169, 7.735], [3.696, 0.195, 5.395], [0.222, 4.701, 10.411], [0.95, 10.071, 5.481], [7.194, 1.614, 11.506], [6.982, 8.707, 7.836], [5.445, 3.518, 6.665], [6.246, 5.662, 18.666], [2.414, 2.375, 12.455], [2.313, 3.588, 6.299], [0.058, 5.784, 8.074], [3.581, 7.018, 9.767], [6.041, 5.087, 12.804], [0.138, 5.9, 6.459], [1.889, 1.726, 8.531], [3.52, 2.183, 11.294], [4.656, 7.613, 8.64], [2.442, 5.954, 9.225], [7.954, 7.139, 15.692], [8.18, 3.908, 9.678], [2.177, 0.62, 5.855], [10.296, 10.442, 9.137], [4.491, 0.924, 11.621], [0.902, 8.207, 12.418], [7.989, 1.836, 16.593], [8.821, 9.131, 5.778], [3.919, 3.954, 6.207], [5.776, 3.847, 8.255], [0.394, 7.495, 6.109], [2.238, 0.575, 7.463], [6.264, 9.827, 5.595], [7.335, 0.612, 12.831], [7.304, 8.705, 6.223], [1.686, 3.005, 13.859], [0.819, 5.871, 9.457], [6.368, 6.739, 16.058], [8.801, 0.258, 9.727], [6.267, 5.485, 10.284], [2.723, 8.293, 10.263], [5.194, 4.989, 11.397], [7.601, 5.665, 6.305], [6.919, 4.729, 9.059], [8.706, 1.209, 11.045], [6.39, 9.823, 12.603], [7.612, 5.646, 7.927], [2.14, 7.675, 15.704], [9.173, 5.46, 5.858], [8.897, 0.144, 12.324], [2.057, 3.175, 7.846], [10.387, 9.056, 6.266], [0.632, 9.81, 10.355], [5.102, 0.3, 6.251], [4.964, 9.855, 11.709], [5.566, 8.991, 8.601], [4.138, 6.24, 11.141], [1.236, 8.398, 10.89], [9.301, 4.039, 10.849], [7.103, 7.134, 5.768], [3.938, 8.997, 12.54], [1.957, 2.213, 5.432], [7.644, 5.063, 13.392], [1.336, 4.87, 5.949], [5.589, 9.39, 10.202], [7.894, 6.599, 13.985], [0.066, 2.639, 13.726], [0.306, 7.268, 10.123], [2.82, 1.811, 9.863], [9.651, 2.494, 11.171], [3.124, 2.867, 19.607], [4.526, 8.722, 16.908], [8.37, 7.837, 20.973], [1.317, 7.247, 23.073], [2.132, 10.359, 16.669], [4.232, 4.544, 20.291], [8.317, 5.881, 24.549], [10.067, 4.582, 24.178], [4.82, 1.998, 23.076], [4.82, 5.878, 24.545], [0.07, 4.658, 20.684], [7.018, 3.474, 20.24], [8.624, 10.411, 17.192], [1.18, 1.636, 16.908], [6.565, 9.831, 24.175], [6.57, 4.585, 24.176], [9.981, 0.584, 15.537], [6.202, 1.666, 19.888], [6.566, 8.358, 22.783], [6.441, 8.206, 18.748], [1.316, 1.996, 23.077], [1.43, 2.063, 20.953], [1.316, 8.687, 24.598], [8.315, 0.629, 24.552], [2.512, 8.557, 17.445], [7.301, 9.344, 20.119], [10.065, 9.832, 24.176], [3.068, 3.108, 22.792], [10.068, 3.108, 22.79], [8.314, 8.688, 24.595], [4.821, 3.438, 24.602], [9.686, 5.893, 19.538], [8.951, 9.207, 18.829], [1.852, 4.668, 19.836], [2.925, 0.816, 19.084], [4.814, 0.629, 24.548], [10.067, 8.358, 22.786], [3.067, 8.359, 22.786], [5.006, 2.465, 18.53], [8.317, 7.246, 23.071], [3.084, 6.406, 20.178], [3.633, 6.488, 18.112], [4.816, 7.247, 23.071], [3.068, 4.582, 24.178], [0.726, 9.75, 20.417], [1.318, 5.877, 24.546], [7.408, 1.263, 14.241], [6.034, 5.178, 20.545], [9.001, 6.186, 16.381], [4.876, 6.943, 20.99], [10.293, 7.988, 19.86], [5.382, 10.113, 20.39], [8.318, 3.439, 24.602], [6.96, 0.318, 18.37], [10.064, 5.829, 22.59], [2.074, 4.534, 14.105], [8.317, 1.996, 23.078], [4.527, 1.932, 21.006], [1.317, 3.436, 24.605], [3.06, 0.58, 22.591], [10.259, 3.149, 16.312], [3.067, 5.831, 22.592], [10.063, 0.58, 22.593], [3.354, 10.199, 20.562], [4.817, 8.686, 24.599], [6.564, 0.58, 22.592], [10.24, 1.02, 20.237], [10.222, 0.906, 18.184], [1.314, 0.628, 24.55], [6.569, 5.83, 22.588], [6.57, 3.109, 22.789], [3.066, 9.834, 24.176], [8.161, 8.752, 15.885], [2.172, 1.978, 15.048], [8.688, 8.012, 11.936], [8.633, 4.973, 12.041], [8.212, 0.784, 20.63], [8.005, 3.904, 14.406], [9.112, 2.272, 15.065], [1.584, 10.02, 14.13], [1.018, 5.463, 16.785], [1.27, 6.977, 21.001], [3.124, 8.485, 19.595], [8.233, 4.151, 17.929], [0.862, 7.704, 18.221], [4.926, 0.868, 16.659], [5.424, 7.183, 17.673], [2.237, 3.017, 17.778], [9.767, 3.083, 19.899], [4.45, 3.571, 11.204], [3.504, 6.736, 13.916]]}, "structure_after_r2SCAN": {"cell_angstrom": [10.5, 10.5, 30.0], "elements": "O O O O O O O O O O Si O O Si O Si O Si Si Si O O Si O Si Si O O O O O O O O O Si Si Si Si O O O O Si Si Si Si O O O O O O Si O Si Si Si O Si Si O O O Si O O O O O O O Hf O O Hf O O O Hf Hf O Hf O Hf Hf Hf Hf O Hf O O Hf O O O Hf Hf Hf O O O O O O O O O O O O Hf Hf O Hf Hf O O O Hf O O Hf O O O O O Hf O O O O O O Hf O O Hf O O O O Hf O O Ba O O O Ta Ba Ba O O Ba O Ba Ta O O O Ba", "tags": "0000001010011001100101110011100000010111111100110101001010111010101111111112112222111122112121221122222111122212112212111111212121221221221122221111111111111111111", "positions_angstrom": [[5.554, 1.892, 6.371], [6.562, 4.452, 5.863], [10.26, 9.547, 7.808], [0.335, 1.472, 8.927], [4.855, 10.169, 7.735], [3.696, 0.195, 5.395], [0.215, 4.716, 10.403], [0.95, 10.071, 5.481], [7.167, 1.634, 11.415], [6.982, 8.707, 7.836], [5.445, 3.518, 6.665], [6.245, 5.883, 18.523], [2.385, 2.459, 12.371], [2.313, 3.588, 6.299], [0.058, 5.784, 8.074], [3.573, 7.031, 9.761], [6.011, 5.13, 12.772], [0.138, 5.9, 6.459], [1.889, 1.726, 8.531], [3.516, 2.23, 11.26], [4.656, 7.613, 8.64], [2.439, 5.962, 9.214], [7.903, 7.318, 15.572], [8.182, 3.92, 9.66], [2.177, 0.62, 5.855], [10.296, 10.442, 9.137], [4.491, 0.979, 11.601], [0.927, 8.244, 12.405], [7.996, 2.049, 16.496], [8.821, 9.131, 5.778], [3.919, 3.954, 6.207], [5.776, 3.847, 8.255], [0.394, 7.495, 6.109], [2.238, 0.575, 7.463], [6.264, 9.827, 5.595], [7.294, 0.697, 12.8], [7.304, 8.705, 6.223], [1.658, 3.166, 13.749], [0.82, 5.884, 9.464], [6.317, 6.917, 15.914], [8.799, 0.246, 9.709], [6.234, 5.503, 10.249], [2.723, 8.323, 10.207], [5.164, 5.028, 11.378], [7.601, 5.665, 6.305], [6.919, 4.729, 9.059], [8.687, 1.23, 11.007], [6.374, 9.889, 12.585], [7.612, 5.646, 7.927], [2.105, 7.887, 15.581], [9.173, 5.46, 5.858], [8.87, 0.221, 12.324], [2.057, 3.175, 7.846], [10.387, 9.056, 6.266], [0.643, 9.824, 10.343], [5.102, 0.3, 6.251], [4.964, 9.909, 11.683], [5.566, 8.991, 8.601], [4.122, 6.282, 11.134], [1.259, 8.416, 10.88], [9.294, 4.061, 10.852], [7.103, 7.134, 5.768], [3.922, 9.043, 12.477], [1.957, 2.213, 5.432], [7.605, 5.168, 13.341], [1.336, 4.87, 5.949], [5.597, 9.431, 10.179], [7.835, 6.718, 13.877], [0.036, 2.874, 13.599], [0.322, 7.288, 10.113], [2.841, 1.805, 9.83], [9.636, 2.507, 11.116], [3.133, 3.106, 19.473], [4.502, 8.91, 16.74], [8.355, 8.045, 20.81], [1.317, 7.488, 22.914], [2.113, 10.549, 16.542], [4.241, 4.773, 20.144], [8.317, 6.122, 24.39], [10.067, 4.823, 24.018], [4.82, 2.239, 22.917], [4.82, 6.119, 24.386], [0.074, 4.882, 20.559], [7.009, 3.698, 20.095], [8.603, 10.596, 17.082], [1.195, 1.845, 16.824], [6.565, 10.071, 24.016], [6.57, 4.826, 24.017], [9.931, 0.74, 15.388], [6.2, 1.885, 19.742], [6.566, 8.599, 22.624], [6.449, 8.435, 18.566], [1.316, 2.237, 22.918], [1.458, 2.265, 20.786], [1.316, 8.928, 24.439], [8.315, 0.87, 24.393], [2.501, 8.764, 17.336], [7.26, 9.553, 19.984], [10.065, 10.073, 24.017], [3.068, 3.348, 22.632], [10.068, 3.349, 22.63], [8.314, 8.928, 24.436], [4.821, 3.679, 24.443], [9.696, 6.096, 19.394], [8.934, 9.406, 18.682], [1.853, 4.887, 19.698], [2.942, 1.031, 18.9], [4.814, 0.87, 24.388], [10.067, 8.598, 22.627], [3.067, 8.6, 22.626], [5.017, 2.688, 18.377], [8.317, 7.487, 22.911], [3.079, 6.624, 20.058], [3.607, 6.69, 17.972], [4.816, 7.487, 22.912], [3.068, 4.823, 24.019], [0.728, 9.973, 20.253], [1.318, 6.118, 24.387], [7.331, 1.44, 14.158], [6.038, 5.407, 20.407], [8.974, 6.385, 16.244], [4.884, 7.175, 20.824], [10.272, 8.202, 19.719], [5.365, 10.334, 20.249], [8.318, 3.68, 24.443], [6.945, 0.523, 18.226], [10.064, 6.07, 22.431], [2.124, 4.678, 13.953], [8.317, 2.236, 22.918], [4.512, 2.15, 20.84], [1.317, 3.677, 24.446], [3.06, 0.821, 22.432], [10.275, 3.32, 16.2], [3.067, 6.072, 22.432], [10.063, 0.821, 22.433], [3.331, 10.444, 20.414], [4.817, 8.927, 24.44], [6.564, 0.821, 22.432], [10.231, 1.233, 20.109], [10.207, 1.1, 18.048], [1.314, 0.868, 24.391], [6.569, 6.071, 22.429], [6.57, 3.35, 22.629], [3.066, 10.074, 24.017], [8.122, 8.927, 15.708], [2.127, 2.144, 14.943], [8.779, 8.097, 11.986], [8.6, 5.022, 11.995], [8.199, 1.0, 20.465], [7.957, 4.049, 14.387], [9.101, 2.443, 14.988], [1.556, 10.146, 14.077], [0.996, 5.676, 16.714], [1.267, 7.205, 20.846], [3.128, 8.716, 19.442], [8.228, 4.363, 17.821], [0.84, 7.918, 18.078], [4.888, 1.086, 16.522], [5.399, 7.387, 17.55], [2.256, 3.244, 17.636], [9.788, 3.304, 19.765], [4.444, 3.608, 11.146], [3.604, 6.85, 13.986]]}, "run_times": ["melt and quench of 2 cells with the learned potential PET-MAD, 64 runs (163 atoms): 2,052 to 5,131 s each on 4 vCPUs (AMD EPYC, Intel Xeon).", "r²SCAN relaxation, 128 runs (163 atoms): 124 to 1,197 s each on 16 vCPUs (AMD EPYC, Intel Xeon).", "HSE06 single point, 4 runs (163 atoms): 412 to 1,347 s each on 16 vCPUs (AMD EPYC, Intel Xeon)."]}